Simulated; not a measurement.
{"formula": "C5H12ClGaO", "space_group": "P2_1/c", "property": "spin–orbit splittings at the band edges", "method": {"name": "r²SCAN with spin–orbit coupling", "program": "dft", "known_error": "In our tests on 11 semiconductors with no atom heavier than tellurium, r²SCAN's split-off energies were typically 5% under the measured ones (in Carrier and Wei, arXiv:cond-mat/0403409), while its gaps are usually too narrow, and its spin splittings have had only one test against measurement (Sakano et al., arXiv:1205.3005)."}, "notes": ["The bands, and so the gap, were made self-consistent with spin–orbit coupling, with no atom moved.", "The crystal has an inversion, which with time reversal keeps every level twofold, so no band's spins are split.", "The remaining notes are on the crystal's structure and ground state.", "In a crystal of molecules, the gap in r²SCAN+rVV10 was typically 35 to 45% narrower than by G₀W₀ in our tests."], "values": {"r²SCAN_gap_without_the_coupling_eV": 5.44, "r²SCAN_gap_with_the_coupling_eV": 5.44, "valence_top_at": "Γ", "conduction_bottom_at": "Γ", "valence_spin_splitting_meV": 0, "valence_spin_splitting_coefficient_α_eV_Å": 0, "conduction_spin_splitting_meV": 0, "conduction_spin_splitting_coefficient_α_eV_Å": 0}, "structure": {"cell": {"a": 7.034, "b": 14.919, "c": 9.546, "beta": 125.2}, "sites": [["Ga", "4e", 0.1275, 0.0335, 0.1771], ["H", "4e", 0.0218, 0.2272, 0.1178], ["H", "4e", 0.0507, 0.0979, 0.3854], ["H", "4e", 0.0567, 0.2341, 0.9488], ["H", "4e", 0.125, -0.0024, 0.7192], ["H", "4e", 0.1745, 0.5104, 0.9504], ["H", "4e", 0.1692, 0.7047, 0.0624], ["H", "4e", 0.2403, 0.6631, 0.8391], ["H", "4e", 0.3194, 0.6422, 0.4252], ["H", "4e", 0.4712, 0.7198, 0.8523], ["H", "4e", 0.4766, 0.6017, 0.8675], ["H", "4e", 0.4785, 0.2053, 0.8903], ["H", "4e", 0.4839, 0.0865, 0.8784], ["C", "4e", 0.0484, 0.0305, 0.3402], ["C", "4e", 0.0717, 0.7325, 0.5215], ["C", "4e", 0.2367, 0.6538, 0.6111], ["C", "4e", 0.363, 0.6597, 0.8041], ["C", "4e", 0.4088, 0.6464, 0.5638], ["O", "4e", 0.0943, 0.573, 0.5534], ["Cl", "4e", 0.4582, 0.0954, 0.2539]], "relaxed_in": "r²SCAN+rVV10", "starting_structure": "a measured one from the Crystallography Open Database"}, "ground_state": {"method": "r²SCAN+rVV10", "program": "dft", "energy_above_hull_meV_per_atom": 65, "magnetic_order": "none"}, "notes_on_the_results": {"notes": ["Without the coupling, neither edge is a threefold level that lies clear of the other bands, so no split-off energy is given."]}, "run_times": {"this_property": ["r²SCAN single point, 2 runs (80 atoms): 14 s (12 k-points) and 25 s (48 k-points) on 16 vCPUs (Intel Xeon).", "r²SCAN single point with band energies, 2 runs (80 atoms, 12 k-points): 19 s (bands at 5 k-points) and 48 s (bands at 46 k-points) on 16 vCPUs (Intel Xeon).", "r²SCAN+SOC single point with band energies (80 atoms, 12 k-points, with a search for the band edges over many further k-points): 49 s on 16 vCPUs (Intel Xeon).", "Together these used 41 vCPU-minutes."]}}